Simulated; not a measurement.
{"formula": "CoFeCm2O6", "space_group": "P2_1/c", "property": "relaxed structure and formation energy", "method": {"name": "r²SCAN+U (U = 2.3 eV on Co and 2.5 eV on Fe)", "program": "dft", "known_error": "On oxides and halides with a U in our tests, it missed measured formation enthalpies by 0.03 eV per atom and volumes by 1% on average."}, "notes": ["DFT took every step of the relaxation. No distortion of lower symmetry was looked for, except any that an order of spins or orbitals brings, so the crystal may be unstable against one.", "The values with spin–orbit coupling rest on a further run, with no atom moved and the spins started along c. All the others leave it out. With Pa to Cm we haven't tested the coupling's effect on the formation energy against measurement, and it can differ much between functionals and between programs.", "The hull is built from a list of measured and predicted phases of these elements, in the same method. Most of those were relaxed by a learned potential and then loosely by DFT, which in a few left the potential's cell as it was.", "The energies of the metals with a U, and of O₂, F₂ and Cl₂, each have a shift that is fitted to measured formation enthalpies.", "The density takes Cm's mass number as 247.", "A label such as O1 counts that element's sites, in the structure's order.", "Nearly all the compounds of Cm from which the hull is built are copies of like elements' compounds, so a missing competing phase is likelier than usual.", "Curium has no stable isotope, so this crystal is radioactive.", "In our tests on oxides, the gap in r²SCAN with a U missed measured ones by 0.5 eV on average, and was about as often too wide as too narrow.", "With spin–orbit coupling a gap in r²SCAN+U is usually too narrow, so it needn't be nearer the real one than the gap without.", "r²SCAN+U can choose the wrong magnetic order, or give one to a crystal that really has none."], "structure": {"cell": {"a": 5.365, "b": 5.517, "c": 9.329, "beta": 124.92}, "sites": [["Co", "2a", 0, 0, 0], ["Fe", "2d", 0.5, 0, 0.5], ["Cm", "4e", 0.2371, 0.0539, 0.7498], ["O", "4e", 0.1558, 0.2114, 0.4546], ["O", "4e", 0.2441, 0.7034, 0.4549], ["O", "4e", 0.331, 0.0203, 0.2456]], "relaxed_in": "r²SCAN+U (U = 2.3 eV on Co and 2.5 eV on Fe)", "before_relaxation": {"source": "a guess, made by putting other elements into another crystal's structure, with its cell estimated from like compounds, by learned potentials and a fit to DFT's volumes", "space_group": "P2_1/c", "cell": {"a": 5.311, "b": 5.484, "c": 9.242, "beta": 124.94}, "sites": [["Co", "2a", 0, 0, 0], ["Fe", "2d", 0.5, 0, 0.5], ["Cm", "4e", 0.2353, 0.0587, 0.7497], ["O", "4e", 0.1509, 0.209, 0.4526], ["O", "4e", 0.2455, 0.701, 0.4534], ["O", "4e", 0.3347, 0.0232, 0.2455]]}}, "values": {"formation_energy_eV_per_atom": -2.577, "energy_above_hull_meV_per_atom": 5, "band_gap_eV": 1.62, "gap_is_direct": false, "least_direct_gap_eV": 1.72, "density_g_per_cm3": 10.34, "volume_Å3_per_atom": 11.32, "magnetic_order": "ferrimagnetic", "kind_of_order_is_decided_in_this_method": true, "net_moment_μB_per_formula_unit": 9.0, "formation_energy_with_spin_orbit_eV_per_atom": -2.562, "band_gap_with_spin_orbit_eV": 1.24, "dimensions_of_bonding": 3, "is_polar": false, "nearest_neighbours_Å": {"Co–O": 1.94, "Fe–O": 2.0, "Cm–O": 2.33}, "neighbours": {"Co": "6 O (4 at 1.94 and 2 at 1.95 Å) [CoO₆ octahedron]", "Fe": "6 O (2 at 2.00, 2 at 2.01 and 2 at 2.02 Å) [FeO₆ octahedron]", "Cm": "8 O at 2.33 to 2.69 Å [1 more O at 3.10 Å]", "O1": "1 Co at 1.95 Å, 1 Fe at 2.01 Å (Co–O–Fe 152°) and 3 Cm (1 at 2.37, 1 at 2.54 and 1 at 2.67 Å)", "O2": "1 Co at 1.94 Å, 1 Fe at 2.02 Å (Co–O–Fe 152°) and 3 Cm (1 at 2.37, 1 at 2.54 and 1 at 2.69 Å)", "O3": "1 Co at 1.94 Å, 1 Fe at 2.00 Å (Co–O–Fe 152°) and 2 Cm at 2.33 and 2.41 Å"}, "shortest_distances_of_other_pairs_Å": {"Co–Cm": 3.12, "Fe–Cm": 3.12, "Cm–Cm": 3.75, "Co–Fe": 3.82}, "lowest_mixture_of_other_formulas": [{"formula": "FeCmO3", "space_group": "Pnma", "share_of_atoms": 0.5, "formation_energy_eV_per_atom": -2.718, "structure_is_by_analogy": true}, {"formula": "Co3O4", "space_group": "Fd-3m", "share_of_atoms": 0.233, "formation_energy_eV_per_atom": -1.309, "structure_is_from": "the Materials Project"}, {"formula": "Cm7O12", "space_group": "R-3", "share_of_atoms": 0.211, "formation_energy_eV_per_atom": -3.4, "structure_is_by_analogy": true}, {"formula": "Cm2O3", "space_group": "Ia-3", "share_of_atoms": 0.056, "formation_energy_eV_per_atom": -3.588, "structure_is_by_analogy": true}], "energy_above_that_mixture_meV_per_atom": 5}, "notes_on_the_results": {"notes": ["Through its 6 O, Co shares faces with 2 Cm, edges with 4 Cm, and corners with 6 Fe and 2 Cm. Through its 6 O, Fe shares faces with 2 Cm, edges with 4 Cm, and corners with 6 Co and 2 Cm. Through its 8 O, Cm shares faces with 1 Co and 1 Fe, edges with 2 Co, 2 Fe and 4 Cm, and corners with 1 Co, 1 Fe and 6 Cm.", "The formation energy is relative to Co's fitted energy, Fe's fitted energy, antiferromagnetic distorted double hcp Cm and O₂'s fitted energy.", "Another structure of this formula, one built by analogy with a form of Gd₂CoFeO₆, in space group R-3, lies 41 meV per atom above the crystal.", "The relaxed crystal is itself among the listed phases, one built by analogy with a form of Sm₂CoFeO₆.", "Occupations of the d shells' natural orbitals, out of 1 for each spin, with U = 2.3 eV on Co and 2.5 eV on Fe: Co, majority 1.00, 0.99 × 2, 0.36, 0.35 and minority 0.99 × 3, 0.28, 0.27; Fe, majority 1.00 × 3, 0.98 × 2 and minority 0.27, 0.26, 0.13, 0.11, 0.10.", "The band gap is indirect, from a point near k = (0.33, 0, −0.6) to Γ. Both edges of the gap belong to the majority spin. The least direct gap within one spin lies at Γ. Here k is in the reciprocal axes of the conventional cell."]}, "run_times": {"relaxation_and_ground_state": ["r²SCAN+U single point, 22 runs (20 atoms, spin-polarised): from 70 s (36 k-points, light settings) to 4.5 min (48 k-points) on 4 vCPUs (Intel Xeon), summing to 61 min.", "r²SCAN+U single point, 26 runs (spin-polarised): from 23 s (20 atoms, 36 k-points, light settings) to 9.4 min (40 atoms, 18 k-points, light settings) on 16 vCPUs, summing to 65 min.", "r²SCAN+U search for the lowest filling of the orbitals, 3 runs (20 atoms, 12 k-points, spin-polarised, light settings): 7.5 to 13 min each on 4 vCPUs (Intel Xeon), summing to 31 min.", "r²SCAN+U relaxation, 3 runs (20 atoms, spin-polarised): from 1.8 min (36 k-points, 7 steps) to 4.6 min (90 k-points, 12 steps) on 16 vCPUs, summing to 9.7 min.", "r²SCAN+U single point with band energies, 4 runs (20 atoms, spin-polarised): from 44 s (36 k-points, bands at 17 k-points) to 2.8 min (200 k-points, bands at 96 k-points) on 16 vCPUs (Intel Xeon), summing to 6.8 min.", "r²SCAN+U+SOC single point with band energies, 2 runs (20 atoms, 36 k-points): 7.9 min (bands at 17 k-points) and 24 min (with a search for the band edges over many further k-points) on 16 vCPUs (Intel Xeon).", "Together these used 36 vCPU-hours."]}}